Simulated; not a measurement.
{"formula": "Ba5Nb2O10", "space_group": "Cmc2_1", "property": "Bader charges", "method": {"name": "r²SCAN, with Bader's analysis of the density", "program": "our DFT code", "known_error": "In our tests on over 100 crystals, our DFT code's and VASP's mean charges of an element differed by 0.01 e in the median, and by about 0.3 e at most, in perchlorates, where our DFT code's match a calculation with all the electrons."}, "notes": ["Sites are numbered by element in the order of the structure's list, and are given only where an element's atoms differ by 0.05 e or more.", "A Bader charge is not an oxidation state: in a salt it's usually smaller, and in an alloy it also counts how the atoms share the space.", "Our own script averages the atoms' charges, and gives any maximum of the density on a bond between two like atoms of a non-metal or metalloid to those atoms.", "The remaining notes are on the crystal's structure and ground state.", "In a wide-gap oxide of Ti, V, Nb, Ta, Mo or W, the gap in r²SCAN is typically 0 to 15% below the measured edge of absorption, by our tests."], "structure": {"cell": {"a": 6.045, "b": 10.602, "c": 18.196}, "sites": [["Ba", "4a", 0, -0.0048, 0], ["Ba", "4a", 0, 0.0039, 0.2698], ["Ba", "4a", 0, 0.3111, 0.6572], ["Ba", "4a", 0, 0.3244, 0.8837], ["Ba", "4a", 0, 0.3476, 0.1123], ["Nb", "4a", 0, 0.3408, 0.4664], ["Nb", "4a", 0, 0.3357, 0.3053], ["O", "4a", 0, 0.071, 0.6358], ["O", "4a", 0, 0.1931, 0.397], ["O", "4a", 0, 0.477, 0.2432], ["O", "4a", 0, 0.5127, 0.503], ["O", "8b", 0.2218, 0.4071, 0.3807], ["O", "8b", 0.2289, 0.2373, 0.2602], ["O", "8b", 0.2398, 0.2848, 0.5247]], "relaxed_in": "r²SCAN", "starting_structure": "a calculated one from the Materials Project"}, "values": {"mean_charges_e": {"Ba": 1.57, "Nb": 2.77, "O": -1.34}, "charges_of_unlike_sites_e": {"Ba1": 1.57, "Ba2": 1.57, "Ba3": 1.53, "Ba4": 1.62, "Ba5": 1.55, "O1": -1.46, "O2": -1.35, "O3": -1.29, "O4": -1.33, "O5": -1.36, "O6": -1.32, "O7": -1.3}, "mean_basin_volumes_Å3": {"Ba": 24.2, "Nb": 9.0, "O": 15.3}}, "ground_state": {"method": "r²SCAN", "program": "our DFT code", "energy_above_hull_meV_per_atom": 17, "magnetic_order": "none"}, "run_times": {"this_property": ["Our DFT code, r²SCAN single point with Bader charges (34 atoms, 72 k-points): 27 s on 16 vCPUs (AMD EPYC)."]}}